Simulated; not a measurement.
{"formula": "Li2ZnSnSe4", "space_group": "Pc", "property": "band gap", "method": {"name": "HSE06, without phonons or spin–orbit coupling, but for the values that name the coupling", "program": "dft", "known_error": "In our tests on 150 semiconductors to which it gave 1 to 4 eV, HSE06 missed the measured gap by 0.3 eV on average, and was up to about 1 eV too narrow in ionic ones."}, "notes": ["The change that spin–orbit coupling makes to the gap is from HSE06 made self-consistent with it.", "In our tests on 16 gaps under 4 eV, HSE06 with the coupling was 0.2 eV narrower than measured on average, and it can be 1 eV narrower in an ionic crystal."], "structure": {"cell": {"a": 6.732, "b": 7.068, "c": 10.738, "beta": 128.78}, "sites": [["Li", "2a", 0, 0.1598, 0], ["Li", "2a", 0.2534, 0.335, 0.755], ["Zn", "2a", 0.7475, 0.3249, 0.2509], ["Sn", "2a", 0.4995, 0.1729, 0.5028], ["Se", "2a", 0.1166, 0.1822, 0.4982], ["Se", "2a", 0.382, 0.3277, 0.2515], ["Se", "2a", 0.6275, 0.1673, 0.0086], ["Se", "2a", 0.8689, 0.3455, 0.7507]], "relaxed_in": "r²SCAN", "starting_structure": "a measured one from the Crystallography Open Database"}, "values": {"band_gap_eV": 2.58, "gap_type": "direct", "valence_top_at": "Γ", "conduction_bottom_at": "Γ", "least_direct_gap_eV": 2.58, "band_gap_with_spin_orbit_eV": 2.46, "least_direct_gap_with_spin_orbit_eV": 2.46}, "measured": ["Measured: band gap 1.87 eV (monoclinic).", "Measured: band gap 2.0 eV (monoclinic).", "Measured: band gap 2.0 eV (powder, diffuse reflectance)."], "ground_state": {"method": "r²SCAN", "program": "dft", "energy_above_hull_meV_per_atom": 0, "band_gap_eV": 2.07, "band_gap_with_spin_orbit_eV": 1.97, "magnetic_order": "none"}, "run_times": {"this_property": ["HSE06 single point with band energies (16 atoms, 36 k-points, bands at 7 k-points): 54 s on 16 vCPUs (AMD EPYC).", "HSE06 single point (16 atoms, 12 k-points): 18 s on 16 vCPUs (AMD EPYC).", "HSE06+SOC single point (16 atoms, 12 k-points): 2.1 min on 16 vCPUs (AMD EPYC).", "Together these used 53 vCPU-minutes."]}}